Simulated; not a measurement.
{"formula": "Ti2S", "space_group": "Pnnm", "property": "Bader charges", "method": {"name": "r²SCAN, with Bader's analysis of the density", "program": "our DFT code", "known_error": "In our tests on over 100 crystals, our DFT code's and VASP's mean charges of an element differed by 0.01 e in the median, and by about 0.3 e at most, in perchlorates, where our DFT code's match a calculation with all the electrons."}, "notes": ["Sites are numbered by element in the order of the structure's list, and are given only where an element's atoms differ by 0.05 e or more.", "A Bader charge is not an oxidation state: in a salt it's usually smaller, and in an alloy it also counts how the atoms share the space.", "Our own script averages the atoms' charges, and gives any maximum of the density on a bond between two like atoms of a non-metal or metalloid to those atoms.", "Electrons between the atoms, as in an electride, count as an atom's unless the density has a maximum there."], "caution": "The crystal's structure or ground state is in some doubt; see the notes after the results.", "values": {"mean_charges_e": {"Ti": 0.85, "S": -1.71}, "charges_of_unlike_sites_e": {"Ti1": 0.65, "Ti2": 0.57, "Ti3": 1.09, "Ti4": 0.9, "Ti5": 0.86, "Ti6": 1.05, "S1": -1.69, "S2": -1.61, "S3": -1.82}, "mean_basin_volumes_Å3": {"Ti": 12.4, "S": 18.9}}, "structure": {"cell": {"a": 11.335, "b": 13.991, "c": 3.315}, "sites": [["Ti", "4g", 0.0301, 0.1105, 0], ["Ti", "4g", 0.0894, 0.5793, 0], ["Ti", "4g", 0.3104, 0.7086, 0], ["Ti", "4g", 0.3472, 0.48, 0], ["Ti", "4g", 0.3813, 0.9224, 0], ["Ti", "4g", 0.4113, 0.2434, 0], ["S", "4g", 0.0662, 0.2939, 0], ["S", "4g", 0.1857, 0.8509, 0], ["S", "4g", 0.2541, 0.089, 0]], "relaxed_in": "r²SCAN", "starting_structure": "a measured one from the Crystallography Open Database"}, "ground_state": {"method": "r²SCAN", "program": "our DFT code", "energy_above_hull_meV_per_atom": 0, "magnetic_order": "none"}, "notes_on_the_results": {"notes": ["The remaining notes are on the crystal's structure and ground state.", "Learned potentials relaxed some other structures of this formula and put them higher, and DFT didn't calculate them, so one may still be lower."]}, "run_times": {"this_property": ["Our DFT code, r²SCAN single point with Bader charges (36 atoms, 192 k-points): 90 s on 16 vCPUs (AMD EPYC)."]}}